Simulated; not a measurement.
{"formula": "NaSi3BO8", "space_group": "P-1", "property": "relaxed structure and ground state", "method": {"name": "PBE+D3", "program": "dft", "in_general": "The crystal is relaxed with density functional theory in a plane-wave PAW code, using PBE+D3, with spin. That is PBE, a GGA functional, with the D3(BJ) correction for dispersion forces. DFT starts from a learned potential's guess (PET-MAD or PET-OMat) where that lies near the starting structure, and from the starting structure too where the guess goes far. A few collinear magnetic orders are tried wherever a moment survives, and the relaxation keeps the starting symmetry unless such an order lowers it. All this is at 0 K, for perfectly ordered crystals, without zero-point energy, spin–orbit coupling or a Hubbard U."}, "values": {"volume_Å3_per_atom": 11.43, "density_g_per_cm3": 2.75, "formation_energy_eV_per_atom": -2.676, "band_gap_eV": 5.28, "least_direct_gap_eV": 5.38, "magnetic_order": "none"}, "structure": {"cell": {"a": 6.843, "b": 7.212, "c": 7.467, "alpha": 115.52, "beta": 100.68, "gamma": 106.81}, "sites": [["Na", "2i", 0.1317, 0.2638, 0.2485], ["Si", "2i", 0.2093, 0.8163, 0.1967], ["Si", "2i", 0.3211, 0.8023, 0.6007], ["Si", "2i", 0.3547, 0.5458, 0.8186], ["B", "2i", 0.2223, 0.1729, 0.8517], ["O", "2i", 0.0042, 0.1421, 0.8717], ["O", "2i", 0.2037, 0.706, 0.3478], ["O", "2i", 0.2136, 0.9422, 0.7507], ["O", "2i", 0.2335, 0.6508, 0.9801], ["O", "2i", 0.2718, 0.2773, 0.7275], ["O", "2i", 0.2758, 0.5683, 0.6076], ["O", "2i", 0.3818, 0.3118, 0.0739], ["O", "2i", 0.4158, 0.0642, 0.3273]], "relaxed_in": "PBE+D3", "starting_structure": "a measured one from the Crystallography Open Database", "before_relaxation": {"space_group": "P-1", "cell": {"a": 6.808, "b": 7.206, "c": 7.439, "alpha": 115.3, "beta": 100.71, "gamma": 106.94}, "sites": [["Na", "2i", 0.133, 0.2657, 0.2507], ["Si", "2i", 0.2097, 0.8155, 0.1962], ["Si", "2i", 0.3203, 0.8046, 0.601], ["Si", "2i", 0.3544, 0.5492, 0.8202], ["B", "2i", 0.2215, 0.1737, 0.8505], ["O", "2i", 0.0037, 0.144, 0.8714], ["O", "2i", 0.206, 0.7088, 0.3492], ["O", "2i", 0.2116, 0.9438, 0.746], ["O", "2i", 0.2336, 0.651, 0.9812], ["O", "2i", 0.2733, 0.2833, 0.7303], ["O", "2i", 0.2757, 0.5744, 0.6118], ["O", "2i", 0.3829, 0.309, 0.0718], ["O", "2i", 0.4171, 0.0601, 0.3241]]}}, "measured": ["Measured at an unlisted temperature: a = 6.808 Å, b = 7.206 Å, c = 7.439 Å, α = 115.30°, β = 100.71° and γ = 106.94° (Fleet, American Mineralogist 77, 76, 1992; COD 9001401). The relaxed volume is 0.9% larger. In the measured cell, the relaxed fractional coordinates put every atom within 0.05 Å of its measured place."], "notes_on_the_results": {"notes": ["Relaxed NaSi₃BO₈: space group P-1, 26 atoms in the primitive cell, 11.43 Å³ per atom, 2.75 g/cm³", "Neighbours: Na has 7 O (5 at 2.37 to 2.47 and 2 at 2.81 to 2.85 Å) [1 more O at 3.12 Å]. Si1, Si2 and Si3 have 4 O at 1.60 to 1.66 Å [SiO₄ tetrahedron, angles 103 to 115°]. B has 4 O (1 at 1.45, 1 at 1.48 and 2 at 1.49 Å). O1 has 1 B at 1.49 Å, 1 Si at 1.61 Å (B–O–Si 143°) and 2 Na at 2.44 and 2.47 Å. O2 and O8 have 2 Si at 1.63 to 1.64 Å (135 to 145° apart) and 1 Na at 2.81 to 2.85 Å. O3 and O7 have 1 B at 1.48 to 1.49 Å, 1 Si at 1.60 to 1.62 Å (B–O–Si 134 to 138°) and 1 Na at 2.37 to 2.40 Å. O4 has 2 Si at 1.62 and 1.63 Å (158° apart). O5 has 1 B at 1.45 Å and 1 Si at 1.62 Å (B–O–Si 124°). O6 has 2 Si at 1.65 and 1.66 Å (128° apart) and 1 Na at 2.38 Å. The shortest Si–Si distance is 2.97 Å, Na–B 2.97 Å, Na–Si 3.27 Å and Na–Na 3.59 Å.", "Formation energy: −2.676 eV per atom, from bcc Na (space group Im-3m), Si (space group Fd-3m), α-rhombohedral B (space group R-3m) and O₂ molecules.", "Magnetism: no moments survive from a start with parallel spins.", "Band gap (PBE+D3): 5.28 eV, indirect, from the zone-boundary point k = (0.5, −0.5, 0) to Γ. The least direct gap is 5.38 eV, at Γ. Here k is in the reciprocal axes of the conventional cell."]}, "run_times": {"this_calculation": ["The learned potential PET-MAD, first guess at the structure, which DFT may not use (26 atoms): 19 s on 4 vCPUs (Intel Xeon).", "PBE+D3 single point, 2 runs (26 atoms): 12 s (36 k-points, spin-polarised) and 16 s (150 k-points) on 16 vCPUs (Intel Xeon).", "PBE+D3 relaxation (26 atoms, 36 k-points, 7 steps): 6 s on 16 vCPUs (AMD EPYC).", "PBE+D3 single point with band energies, 2 runs (26 atoms, 36 k-points): 5 s (bands at 29 k-points) and 18 s (bands at 155 k-points) on 16 vCPUs.", "s-dftd3, D3 dispersion energies at several volumes (26 atoms): 2 s on 4 vCPUs (AMD EPYC).", "Together these used 17 vCPU-minutes."]}}